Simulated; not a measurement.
{"film": "amorphous Ga–Zn oxide (Ga:Zn = 2:1)", "defect": "one added H", "method": "Plane-wave PAW DFT in VASP 6.6.1, with the potentials In_d, Ga_d_GW, Zn, O and H, at 450 eV, in a periodic amorphous cell of about 72 metal atoms, made self-consistent at the one k-point (¼, ¼, ¼). Each run begins with a rough one in PBEsol, which in a charged cell gives a BRMIX warning, as it starts from neutral atoms. Every run is a single point at a structure that r²SCAN relaxed in our DFT code, in a cell that a learned potential had quenched. A defect's structure is a minimum from a search about one site. It needn't be the lowest there, nor its charge the stable one. The cell has one defect for about 100 O, and a uniform background cancels any charge. Its O are matched to the perfect film's by the least movement, which also names any vacant site, and a distance from the defect is from the nearest of that site and its H. r²SCAN and LAK are meta-GGAs, and HSE06 is a screened hybrid. A quadrupole coupling, as NMR sees it, is C_Q = eQV_zz/h, where V_zz is the largest principal value in size of the electric field gradient at the nucleus, with the atoms at rest and no spin. η is that tensor's asymmetry, from 0 to 1, and near 1 the sign of C_Q means little. Q is 2.85783 for ²H, −25.58 for ¹⁷O, 772 for ¹¹⁵In, 107 for ⁷¹Ga and 122 for ⁶⁷Zn, in mb (Pyykkö, Mol. Phys. 116, 1328, 2018), the last good to 8%. The cores are frozen, so their polarisation is left out. The atoms described are any H, any hydroxyl's O, the nearest metal to any H on metal and, where electrons are trapped, the nearby metal or pair of metals whose spheres gain most s electrons in r²SCAN. Beside an H, those must also match the metals that hold the electrons in our DFT code. If that leaves no O or no metal, the most changed one is added, which is that within 4 Å whose 1s level the defect moves most, up or down. In, Ga and Zn count as bonded to O within 2.65, 2.35 and 2.5 Å, and to H within 2.45, 2.2 and 2.25, and H to O within 1.3.", "film's_making": "The film is modelled by 8 cubic, periodic and stoichiometric cells of 168 atoms, with no surface and no hydrogen of their own. A learned potential cooled each from a melt, at 10 K/ps from 1,900 to 700 K, at no pressure. r²SCAN relaxed the cells to zero pressure, though a cube keeps a shear stress of about 1 GPa, and aged them: it put a vacancy (neutral, and +2) or a proton at each O, or a hydride beside each metal atom, relaxed, undid that and relaxed again, and kept any form that was over 0.04 eV lower with no O–O or metal–metal bond. A wider search can still find lower ones. A sputtered or ALD film isn't made so, and its structure may differ.", "known_errors": "Against PySCF's r²SCAN with all electrons in 11 small molecules, the gradients at In, Ga and Zn were on average 10 to 12% too small with the usual potentials, and 2 to 4% with semicore ones, which free the next s and p shells. With either they were about 4% too small at O, and 3% too large at H. In four cells of amorphous InGaZnO₄, semicore potentials raised In's by 10%, Ga's by 9% and Zn's by 4%. No value here is corrected for that. In five defects' cells with the usual potentials, a cutoff of 600 eV or four k-points moved an element's in r²SCAN by under 1% on average. No larger cell was tried, and no second code has repeated a film.", "lab_check": "Against seven measured couplings of Zn, Ga and O in crystalline oxides and hydroxides, r²SCAN's median miss was 20%, which misses our bar of 15%, LAK's 20% and HSE06's 18%. r²SCAN's were 20 to 26% too small at three Ga, 43% at the one Zn, and up to 17% too large at three O. With semicore potentials, which we tried afterwards, its median miss was 18%. We found none at In or H, or in a film.", "series": "Quadrupole couplings: added H atoms in amorphous Ga–Zn oxide (Ga:Zn = 2:1)", "cell": {"name": "cell 2, site 149", "atoms_with_no_defect": "Ga48 Zn24 O96", "side_Å": 12.77, "film's_density_g/cm³": 5.08}, "charge": "−1", "hydrogen_is": "a hydroxyl", "atoms_within_4_Å_of_the_defect_or_described_below,_by_their_numbers_in_this_cell,_xyz_in_Å": "H 168: 0.00 0.00 0.00; O 115: 0.89 0.40 -0.09; O 153: -1.78 -0.70 -0.12; Ga 25: 1.83 1.07 1.36; Ga 23: 1.56 0.37 -1.95; O 127: -0.30 0.32 -2.53; Zn 62: -2.59 0.83 1.05; O 144: -0.02 -1.43 2.58; Ga 42: -2.40 -0.33 -1.84; O 75: 1.25 -1.66 -2.32; O 149: 0.62 1.56 2.71; Ga 35: -2.05 -2.48 0.39; Zn 49: 1.77 -1.86 2.23; O 108: -2.04 0.49 2.79; O 98: -2.84 1.98 -0.47; Ga 15: -0.34 0.12 3.55; O 95: 2.70 -0.19 2.37; O 103: 1.88 -3.12 0.55; Ga 3: -0.12 -1.34 -3.54; O 73: 3.00 2.28 0.71; Ga 14: 2.11 -2.95 -1.36; O 164: -1.83 -1.83 -2.90; Ga 43: -0.92 1.85 -3.31; O 91: -1.14 -3.79 -0.48; O 161: 1.64 2.02 -3.03; Ga 31: 3.96 0.24 -1.85", "about_this_form": ["Its H is bonded as at charge +1, and metals nearby trap the two further electrons. Except in Ga-rich films with no In, such forms nearly always lie over their site's form at +1 in HSE06, even with the Fermi level at the conduction edge.", "The film doesn't go back once this defect is undone, so its changes include a lasting rearrangement."], "nuclei": [{"nucleus": "²H of atom 168", "is": "a hydroxyl's H", "neighbours_(and_how_many_O_each_metal_has)": "nearest O at 0.984 and 1.91 Å; its O has Ga at 1.85 Å (4 O), Ga at 1.97 Å (4 O)", "C_Q_MHz": {"r²SCAN": 0.236, "LAK": 0.235, "HSE06": 0.237}, "η": {"r²SCAN": 0.09, "LAK": 0.09, "HSE06": 0.09}}, {"nucleus": "¹⁷O of atom 115", "is": "a hydroxyl's O", "neighbours_(and_how_many_O_each_metal_has)": "Ga at 1.85 Å (4 O), Ga at 1.97 Å (4 O); H at 0.984 Å", "from_the_defect_Å": 0.98, "in_the_perfect_film": "Ga at 1.81 Å (4 O), Ga at 1.82 Å (4 O), Zn at 2.07 Å (4 O)", "moved_from_there_Å": 0.49, "in_the_perfect_film_in_r²SCAN": {"C_Q_MHz": 5.35, "η": 0.34}, "C_Q_MHz": {"r²SCAN": 6.9, "LAK": 6.57, "HSE06": 7.11}, "η": {"r²SCAN": 0.75, "LAK": 0.86, "HSE06": 0.72}}, {"nucleus": "⁷¹Ga of atom 31", "is": "a metal with a share of the trapped electrons", "neighbours": "O at 1.88, 1.89 and 1.92 Å; nearest metal Ga at 2.41 Å", "from_the_defect_Å": 4.38, "in_the_perfect_film": "O at 1.82, 1.84, 1.87 and 1.91 Å; nearest metal Ga at 2.84 Å", "moved_from_there_Å": 0.17, "s_electrons_gained_in_r²SCAN": 0.1, "in_the_perfect_film_in_r²SCAN": {"C_Q_MHz": 22.3, "η": 0.04}, "C_Q_MHz": {"r²SCAN": -20.9, "LAK": -22.6, "HSE06": -22.2}, "η": {"r²SCAN": 0.27, "LAK": 0.26, "HSE06": 0.28}}, {"nucleus": "⁷¹Ga of atom 23", "is": "a metal with a share of the trapped electrons", "neighbours": "O at 1.94, 1.97, 1.97 and 2.09 Å; nearest metal Ga at 2.41 Å", "from_the_defect_Å": 2.52, "in_the_perfect_film": "O at 1.81, 1.87, 1.89 and 1.91 Å; nearest metal Ga at 2.83 Å", "moved_from_there_Å": 0.58, "s_electrons_gained_in_r²SCAN": 0.09, "in_the_perfect_film_in_r²SCAN": {"C_Q_MHz": -18.4, "η": 0.66}, "C_Q_MHz": {"r²SCAN": 28.6, "LAK": -29.6, "HSE06": 29.5}, "η": {"r²SCAN": 0.96, "LAK": 0.99, "HSE06": 0.98}}], "other_atoms_within_4_Å": {"columns": "the atom (and its neighbours), its distance from the defect in Å, C_Q in MHz in the perfect film in r²SCAN, the same here in r²SCAN, LAK and HSE06, and η here in r²SCAN", "rows": ["O 153 (Ga2Zn) 1.91 5.43 3.78 3.60 3.88 0.77", "Ga 25 (4 O) 2.52 25.3 14.6 14.5 15.0 0.91", "O 127 (Ga4, was Ga3) 2.56 3.59 -2.47 -2.34 -2.57 0.46", "Zn 62 (4 O) 2.91 -17.3 -35.0 -35.2 -36.9 0.34", "O 144 (Ga2Zn) 2.95 4.90 4.43 4.18 4.56 0.35", "Ga 42 (5 O, was 4 O) 3.04 33.9 -24.2 -24.4 -24.9 0.95", "O 75 (Ga3) 3.11 6.15 -5.90 -5.62 -6.16 0.97", "O 149 (Ga3) 3.19 4.36 5.26 4.94 5.42 0.36", "Ga 35 (4 O) 3.25 22.2 18.8 18.8 19.5 0.60", "Zn 49 (4 O) 3.40 25.5 26.2 26.5 26.7 0.23", "O 108 (Ga2Zn) 3.49 4.95 4.71 4.36 4.84 0.49", "O 98 (GaZn2) 3.49 4.65 4.34 4.08 4.49 0.94", "Ga 15 (5 O) 3.57 18.6 15.8 16.0 16.5 0.53", "O 95 (Ga2Zn) 3.60 4.60 4.70 4.47 4.79 0.18", "O 103 (Ga2Zn2) 3.69 -3.06 -3.16 -3.05 -3.29 0.59", "Ga 3 (4 O) 3.78 -23.4 24.4 24.7 25.4 0.79", "O 73 (Ga2Zn) 3.83 4.82 4.87 4.58 5.04 0.41", "Ga 14 (4 O) 3.87 12.9 16.2 16.2 17.0 0.39", "O 164 (Ga3) 3.89 5.22 4.91 4.64 5.07 0.41", "Ga 43 (4 O) 3.90 17.5 23.9 24.3 24.8 0.71", "O 91 (GaZn2) 3.99 5.39 5.07 4.69 5.24 0.38", "O 161 (GaZn2, was Ga2Zn2) 3.99 2.90 2.06 2.03 2.12 0.58"]}, "run_times": ["r²SCAN ground state, with core levels and field gradients, in VASP, 2 runs (168 to 169 atoms): 451 to 556 s each on 16 vCPUs (Intel Xeon).", "LAK ground state, with core levels and field gradients, in VASP (169 atoms): 775 s on 16 vCPUs (AMD EPYC).", "HSE06 ground state, with core levels and field gradients, in VASP (169 atoms): 4,039 s on 16 vCPUs (AMD EPYC)."]}